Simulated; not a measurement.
{"fragment": "NiCp(NO)", "formula": "NiC5H5NO", "abbreviations": {"Cp": "cyclopentadienyl, C5H5"}, "face": "NiAl(100)", "about": "Part of a network of reactions for the thermal atomic layer deposition of NiAl on itself. The slab was cut from the crystal at rev-vdW-DF2's lattice (a = 2.881 Å), and is 8.6 Å thick, with its lowest 57% of atoms held and Al outermost. In rev-vdW-DF2 its surface energy is 26% above that of the lowest face that was tried, (110), at chemical potentials midway between those of the film's equilibria with its two neighbouring solids. In rev-vdW-DF2's tests of this slab with Cl, CO and an adatom, a finer k-mesh than the energies' moved an energy of adsorption by up to 0.02 eV (1.4%), a wider cell (where the site was the same) by 0.007 eV (0.4%), and more held layers by 0.03 eV (1.9%), where the percentages are of those energies' mean size.", "method": "Plane-wave PAW DFT. rev-vdW-DF2 made the structures and vibrations, from starts that learned potentials proposed, and r²SCAN+rVV10, optB88-vdW and RPBE are single points on those structures. optB88-vdW is close kin to rev-vdW-DF2, so their agreement shows little, and RPBE has no dispersion, so it binds large fragments too weakly. A star marks what is adsorbed. Each fragment is alone in its cell on a clean face, where a film that grows is crowded and rough. Energies are electronic, with no zero-point energy unless they say so. The slab is Al48Ni36, with its lowest 48 atoms held, in a cell of 1.00 nm² by 25 Å, with a dipole correction. Its k-mesh is 2×2 shifted for structures and 3×3 shifted for energies, which are extrapolated from a Gaussian smearing of 0.2 eV. Each energy had a search for lower electronic states. rev-vdW-DF2's also tested for a magnet, and the other methods have spin only where it found one. Free molecules and solids were relaxed in rev-vdW-DF2 too, in cells and meshes of their own, and each method has one cutoff for them and the slab. Atoms count as bonded within 1.22 times the sum of their covalent radii plus 0.1 Å, and hollows of different stacking aren't told apart. Wavenumbers are with the slab held still, so by the reduced mass the stretch of a bond to one of its atoms is too low, by up to about half where that atom is much the lighter.", "search": "The learned potential PET-MAD relaxed 112 starts, which were made by bringing the free molecule down onto the face, and as that could put its centre on the slab, 72 more that were docked. It then tried 96 changes to the lowest. Another learned potential relaxed 144 more starts. DFT relaxed 5 of the proposed structures.", "known_errors": ["Against 9 binding energies of H, O and small molecules on Ru, Rh and Ir, derived from measurements, the mean absolute error was 0.33 eV (29% of the mean size) in rev-vdW-DF2, 0.49 (43%) in r²SCAN+rVV10, 0.33 (29%) in optB88-vdW and 0.29 (25%) in RPBE. In rev-vdW-DF2, all of them were too strong. RPBE's error is mostly that of NH₃ and two alkanes, which it binds too weakly or not at all. In rev-vdW-DF2, 7 differences between them of over 0.2 eV (0.61 on average) were 25% off, and 100% had the right sign. So rev-vdW-DF2 missed our pass mark (0.2 eV and 25%, with differences under 50% off and 85% right in sign). Trends between faces are barely tested. No measured case had a halogen, a precursor or a large ligand, or was on Mo or a compound.", "In all 26 whole reactions that were checked against tabulated enthalpies (of metal halides, carbonyls and RuO₄), all four methods put the way from the gaseous precursor to the film too far uphill, by a mean 1.6 to 1.9 eV a molecule (47% to 57% of the mean size). Their spread doesn't show this error, and how it's shared among the steps is unknown.", "A random 75 early fragments were searched again, about three times as hard and from another seed. In rev-vdW-DF2 that found a state over 0.1 eV lower (3% of a mean formation energy) in 6 of them, by at most 0.8 eV. The larger ones among them had had about 50 to 65 starts on PET-MAD, where later ones have 112."], "first_starts_that_became_something_else_on_PET-MAD": {"NiCpN* + O*": 24, "Ni(Cp)* + N* + O*": 5, "NiOCpN*": 2, "NiO(Cp)* + N*": 1}, "adsorption_energy_eV": {"reaction": "NiCp(NO)(g) → NiCp(NO)*", "rev-vdW-DF2": -3.82, "r²SCAN+rVV10": -4.2, "optB88-vdW": -4.04, "RPBE": -2.11, "range": "2.09 eV, 59% of their mean size (0.38 eV without RPBE)", "signs": "agree"}, "formation_energy_eV": {"reaction": "Ni(solid) + 5 CH4(g) + NH3(g) + H2O(g) → NiCp(NO)* + 10 H2(g)", "rev-vdW-DF2": 5.37, "r²SCAN+rVV10": 6.19, "optB88-vdW": 5.09, "RPBE": 7.48, "range": "2.39 eV, 40% of their mean size (1.10 eV without RPBE)", "signs": "agree"}, "desorption": {"about": "Whole, by detailed balance with an ideal gas, assuming that every collision sticks with no barrier, on 15 sites a nm². It may react sooner. The adsorbate's atoms vibrate harmonically on a rigid slab, with imaginary modes and those under 50 cm⁻¹ raised to that, which understates the entropy of what is loosely bound.", "°C": [200, 300, 400], "rev-vdW-DF2_zero_point_change_on_adsorbing_eV": -0.12, "free_energy_of_adsorption_at_10_Pa_eV": {"rev-vdW-DF2": [-2.51, -2.22, -1.94], "r²SCAN+rVV10": [-2.89, -2.6, -2.31], "optB88-vdW": [-2.73, -2.44, -2.15], "RPBE": [-0.8, -0.51, -0.23]}, "log10_rate_constant_per_s": {"rev-vdW-DF2": [-23.0, -15.8, -10.8], "r²SCAN+rVV10": [-27.0, -19.1, -13.6], "optB88-vdW": [-25.3, -17.7, -12.4], "RPBE": [-4.7, -0.7, 2.0], "range": [22.3, 18.4, 15.6], "range_without_RPBE": [4.0, 3.3, 2.8]}}, "in_rev-vdW-DF2": {"bonded": "Ni to 3 Al; C to 1 Al (×3); N to 1 Al; O to 1 Al", "bonds_to_the_slab_Å": {"Ni1–Al(s)": [2.25, 2.36, 2.77], "C2–Al(s)": [2.1], "C8–Al(s)": [2.07], "C10–Al(s)": [2.16], "N12–Al(s)": [1.91], "O13–Al(s)": [1.84]}, "own_bonds_Å": {"C2–C4": 1.48, "C4–C6": 1.38, "C6–C8": 1.48, "Ni1–C10": 2.17, "C2–C10": 1.57, "C8–C10": 1.57, "Ni1–N12": 1.83, "Ni1–O13": 2.13, "N12–O13": 1.48}, "bader_charge_e": -3.91, "bader_charges_e": {"Ni1": -0.32, "C2": -0.55, "C4": -0.17, "C6": -0.19, "C8": -0.55, "C10": -0.5, "N12": -0.85, "O13": -0.94}, "work_function_eV": {"clean": 4.22, "with_it": 4.29}, "largest_move_of_a_slab_atom_Å": 0.18, "wavenumbers_cm-1": "90 96 134 176 197 207 222 245 254 315 355 437 470 505 530 559 665 741 747 750 807 824 891 893 943 975 983 1006 1073 1101 1190 1220 1311 1462 2803 2965 2971 3061 3081", "poses_and_their_eV_above_it_on_the_structures_mesh": [["Ni to 3 Al; C to 1 Al (×3); N to 1 Al; O to 1 Al", 0.0], ["Ni to 3 Al; C to 1 Al (×5); N to 1 Al; O to 1 Al", 0.02], ["Ni to 4 Al; C to 1 Al (×3); N to 1 Al; O to 1 Al", 0.1], ["Ni to 2 Al; C to 1 Al (×3); N to 2 Al; O to 1 Al", 0.24]], "structure_Å": "Ni1 0.00 0.00 1.51; C2 -2.69 -1.96 1.92; H3 -2.16 -2.70 2.55; C4 -4.11 -1.76 2.28; H5 -4.78 -2.57 2.57; C6 -4.46 -0.42 2.26; H7 -5.44 -0.04 2.55; C8 -3.30 0.43 1.91; H9 -3.19 1.32 2.55; C10 -2.06 -0.52 1.96; H11 -1.54 -0.40 2.93; N12 1.81 -0.17 1.73; O13 1.39 -1.59 1.81; Al(s) 1.07 -2.11 0.08; Al(s) 0.12 1.88 0.08; Al(s) -1.47 -0.49 -0.12; Al(s) -2.84 -2.86 0.03; Al(s) -3.74 1.11 0.01; Al(s) 2.64 0.30 0.08"}, "notes_on_the_results": {"doubts": ["It has a ring that lies on the slab, and holds its Ni by only one carbon, so it's well on the way to splitting."]}, "run_times": ["a search for a fragment's poses with the learned potential PET-MAD (97 atoms): 1,179 s on 16 vCPUs (Intel Xeon).", "relaxations with a learned potential, and not DFT (97 atoms): 38 s on one shared H100.", "rev-vdW-DF2 relaxation of a slab, 6 runs (84 to 97 atoms): 53 to 217 s each on 16 vCPUs (AMD EPYC, Intel Xeon).", "rev-vdW-DF2 single point on a slab, with a search for lower electronic states, 4 runs (84 to 97 atoms): 25 to 516 s each on 16 vCPUs (AMD EPYC, Intel Xeon).", "r²SCAN+rVV10 single point on a slab, with a search for lower electronic states, 2 runs (84 to 97 atoms): 214 to 219 s each on 16 vCPUs (AMD EPYC, Intel Xeon).", "optB88-vdW single point on a slab, with a search for lower electronic states, 2 runs (84 to 97 atoms): 37 to 41 s each on 16 vCPUs (AMD EPYC).", "RPBE single point on a slab, with a search for lower electronic states, 2 runs (84 to 97 atoms): 51 to 58 s each on 16 vCPUs (Intel Xeon).", "rev-vdW-DF2 force constants of an adsorbate by finite differences in the DFT code, 3 runs (97 atoms): 430 to 1,129 s each on 16 vCPUs (AMD EPYC, Intel Xeon)."]}